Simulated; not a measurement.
{"formula": "LaAuS2", "space_group": "Pnnm", "property": "lattice thermal conductivity", "of": {"temperature_K": 300}, "method": {"name": "harmonic phonons by finite displacements in r²SCAN+rVV10", "program": "Our DFT code for the forces and phonopy 4.13 for the interpolation, with our own scripts for the force constants and sums", "known_error": "In our tests of r²SCAN, 11 of 136 crystals with a measured structure had an imaginary mode, and in 7 crystals whose lowest mode was at 20i to 73i cm⁻¹, VASP's lay within 9 cm⁻¹ of it."}, "notes": ["Wavevectors q are in the reciprocal axes of the conventional cell.", "The values leave out spin–orbit coupling.", "The remaining notes are on the crystal's structure and ground state.", "The gap in r²SCAN+rVV10 is typically 20 to 30% too narrow, by our tests.", "With spin–orbit coupling a gap in r²SCAN+rVV10 is usually too narrow, so it needn't be nearer the real one than the gap without."], "structure": {"cell": {"a": 6.178, "b": 7.369, "c": 4.428}, "sites": [["La", "2a", 0, 0, 0], ["Au", "2c", 0, 0.5, 0], ["S", "4g", 0.2974, 0.3086, 0]], "relaxed_in": "r²SCAN+rVV10", "starting_structure": "a calculated one from the Alexandria database"}, "values": {"conductivity_W_per_m_K": null}, "ground_state": {"method": "r²SCAN+rVV10", "program": "our DFT code", "energy_above_hull_meV_per_atom": 59, "magnetic_order": "none"}, "notes_on_the_results": {"notes": ["No conductivity was calculated, since the Boltzmann equation needs every phonon to be real.", "There are imaginary modes at 1 of the 10 wavevectors that were calculated. The lowest calculated mode is 18i cm⁻¹ at q = (1/2, 0, 1/2). It has 46% of its kinetic energy on Au, 38% on La and 17% on S. So the crystal would probably distort at 0 K, unless zero-point motion prevents it. Heat can make such a structure stable, which harmonic phonons can't show.", "The remaining notes are on the crystal's structure and ground state.", "An estimate puts this formula's other structure higher. It rests on a stored DFT result in our DFT code's r²SCAN, shifted by a fit to the scale of our DFT code's r²SCAN+rVV10. Only the shift depends on a structure that a learned potential relaxed."]}, "run_times": {"this_property": ["Our DFT code, r²SCAN+rVV10 single point, 13 runs (8 atoms, 128 k-points): 16 to 33 s each on 4 vCPUs (AMD EPYC), summing to 6.5 min.", "Our DFT code, r²SCAN+rVV10 single point, 39 runs: from 16 s (16 atoms, 64 k-points) to 48 s (32 atoms, 32 k-points) on 16 vCPUs (AMD EPYC), summing to 17 min.", "Our DFT code, r²SCAN DFPT permittivity and Born charges with their ground state (8 atoms, 72 k-points, further k-points of its own for the field's response): 18 s on 16 vCPUs (AMD EPYC).", "phonopy, phonon spectrum and thermal properties from given force constants (8 atoms): 4 s on 4 vCPUs (Intel Xeon).", "phonopy, phonon density of states from given force constants (8 atoms): 2 s on 4 vCPUs (Intel Xeon).", "Together these used 5.0 vCPU-hours."]}}